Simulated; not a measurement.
{"formula": "Ag6OF4", "space_group": "Cc", "property": "Bader charges", "method": {"name": "r²SCAN, with Bader's analysis of the density", "program": "our DFT code", "known_error": "In our tests on over 100 crystals, our DFT code's and VASP's mean charges of an element differed by 0.01 e in the median, and by about 0.3 e at most, in perchlorates, where our DFT code's match a calculation with all the electrons."}, "notes": ["Sites are numbered by element in the order of the structure's list, and are given only where an element's atoms differ by 0.05 e or more.", "A Bader charge is not an oxidation state: in a salt it's usually smaller, and in an alloy it also counts how the atoms share the space.", "Our own script averages the atoms' charges, and gives any maximum of the density on a bond between two like atoms of a non-metal or metalloid to those atoms.", "The remaining notes are on the crystal's structure and ground state.", "r²SCAN puts Cu's and Ag's filled d levels too high, so such a compound's gap is typically 1 to 2 eV too narrow, and can close."], "structure": {"cell": {"a": 10.208, "b": 6.476, "c": 10.427, "beta": 102.3}, "sites": [["Ag", "4a", 0, 0.0211, 0], ["Ag", "4a", 0.0783, 0.224, 0.7923], ["Ag", "4a", 0.0914, 0.3984, 0.5422], ["Ag", "4a", 0.1995, 0.1839, 0.3449], ["Ag", "4a", 0.3338, 0.1628, 0.0937], ["Ag", "4a", 0.4165, 0.2813, 0.7813], ["O", "4a", 0.4251, 0.4419, 0.1815], ["F", "4a", 0.1135, 0.2826, 0.1319], ["F", "4a", 0.2232, 0.4244, 0.896], ["F", "4a", 0.2711, 0.1613, 0.5775], ["F", "4a", 0.4061, 0.0185, 0.3689]], "relaxed_in": "r²SCAN", "starting_structure": "a calculated one from the Alexandria database"}, "values": {"mean_charges_e": {"Ag": 0.65, "O": -0.94, "F": -0.73}, "charges_of_unlike_sites_e": {"Ag1": 0.55, "Ag2": 0.63, "Ag3": 0.63, "Ag4": 0.64, "Ag5": 0.7, "Ag6": 0.72}, "mean_basin_volumes_Å3": {"Ag": 17.7, "O": 12.0, "F": 12.5}}, "ground_state": {"method": "r²SCAN", "program": "our DFT code", "energy_above_hull_meV_per_atom": 58, "magnetic_order": "none"}, "run_times": {"this_property": ["Our DFT code, r²SCAN single point with Bader charges (22 atoms, 108 k-points): 24 s on 16 vCPUs (AMD EPYC)."]}}